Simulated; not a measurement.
{"formula": "AgNiSe3", "space_group": "C2/m", "property": "altermagnetism and spin splitting", "method": {"name": "r²SCAN", "program": "dft", "known_error": "Its classing of a given order agreed with a second analysis for all 137 antiferromagnets in our tests, so it is as sure as the calculated order and structure."}, "caution": "The crystal's structure or ground state is in some doubt; see the notes after the results.", "structure": {"cell": {"a": 6.822, "b": 11.795, "c": 5.736, "beta": 118.62}, "sites": [["Ag", "4i", 0.1238, 0, 0.289], ["Ni", "4g", 0, 0.3325, 0], ["Se", "4i", 0.4886, 0, 0.2274], ["Se", "8j", 0.0846, 0.1938, 0.7441]], "relaxed_in": "r²SCAN", "starting_structure": "a calculated one from the Alexandria database"}, "values": {"is_altermagnet": false, "largest_spin_moment_within_a_sphere_μB": 0.68}, "ground_state": {"method": "r²SCAN", "program": "dft", "energy_above_hull_meV_per_atom": 57, "magnetic_order": "antiferromagnetic"}, "notes_on_the_results": {"notes": ["In the calculated order, spins are opposed in all of the Ni–Ni pairs at 3.93 Å and in all at 3.95 Å. The real crystal's pattern can be another.", "It isn't an altermagnet, since a translation takes one spin's atoms to the other's, which makes the two spins' bands the same at every k-point. None of the orders that were searched is one.", "The remaining notes are on the crystal's structure and ground state.", "Only some starts reach its moments, and DFT often gives such a metal moments that the real one lacks, so this one's may not be real.", "The ground state's bands, in r²SCAN, touch or overlap only slightly, and that functional can close a real gap."]}}